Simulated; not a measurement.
{"property": "adsorption energy beyond DFT", "adsorbate": "AlMe2Cl", "adsorbate_name": "chlorodimethylaluminium", "adsorbate_formula": "C2H6AlCl", "surface": "bare anatase TiO₂(101)", "series": ["Adsorption of the methylaluminium chlorides on bare anatase TiO₂(101), changing the number of Cl", "Adsorption of compounds of Al on bare anatase TiO₂(101), changing the ligands", "Adsorption of AlMe2Cl on bare oxides, changing the oxide", "Adsorption of AlMe2Cl on bare TiO₂ and SrTiO₃, changing the form and face"], "definition": "The energy of the slab with one adsorbate, less those of the relaxed clean slab and the free adsorbate, so that a negative one means binding. It has no zero-point, thermal or spin–orbit term.", "slab": "The slab was cut from the bulk crystal, with 4 corrugated layers, of which the lowest is held. Its back is bare and relaxed. Its cell has 96 O and 48 Ti, and one adsorbate on one side, which is 0.86 per nm².", "structures": "A value beyond DFT is from single points on r²SCAN+rVV10's lattice and structures, and not at its own minimum. The structure with the adsorbate is the lowest found in which it stays whole, from poses that learned potentials proposed. Its Cl is bonded to 1 Ti of the surface; its Al is bonded to 1 O of the surface.", "methods": {"RPA": "Exact exchange and the RPA's correlation on PBEsol's orbitals, with PAW, cutoffs of 570 eV for the orbitals and 200 eV for the response, and the DFT code's own corrections for that cutoff and for the mesh. It takes the whole slab, without spin, in a cell 28 Å high, with the Γ point, and the free adsorbate in a box. rSE adds renormalised single excitations.", "the functionals": "Plane-wave PAW DFT, with a dipole correction and Gaussian smearing of 0.01 eV, extrapolated to none. r²SCAN+rVV10 relaxed the slabs at a cutoff of 570 eV with the Γ point. rev-vdW-DF2, RPBE-D3, HSE06-D3 and ωB97M-V are self-consistent single points on those structures, at 510 eV (570 for ωB97M-V). D3 is the dftd3 library's, with zero damping for RPBE and Becke–Johnson damping for HSE06. The free adsorbate is in a box, at Γ, relaxed from a conformer that the learned potential OrbMol chose. The DFT code's cutoffs are the middle of a smooth edge, and its single points have its search for lower electronic states. The slab's runs have no spin, and that with the adsorbate was tested for a magnetic state. Another of this case's structures may have a partly filled band, so this one and the clean slab also had single points with a Γ-centred 3×3 mesh. Those move its energy in r²SCAN+rVV10 only by 0.01 eV (0% of the first value), and the first mesh's values are kept. The lowest few structures were ranked again on the denser mesh, which gives the other relaxed structures' energies."}, "known_errors": {"beyond DFT": "This sort of face and adsorbate is unchecked against measurements. Against 13 measured energies of small molecules on bare TiO₂, RPA+rSE erred by 0.23 eV (29%) on average, nearly all by binding too strongly, which missed our marks; RPA erred by 0.06 eV (8%) on average, which met our marks; r²SCAN+rVV10 erred by 0.14 eV (18%) in the same cases. rSE can overshoot in bonds to a metal with an empty d shell. In 76 adsorptions on covalent faces, mostly weak ones (with a median of 0.4 eV), correcting a cluster to CCSD(T) moved RPA+rSE by 0.03 eV (6%) on average, and the RPA alone lay 0.09 eV (17%) from the result. In tests of convergence alone, a finer mesh or a higher response cutoff moved the RPA by 0.01 eV (1%) on average.", "the functionals": "Against 25 measured energies of small molecules on bare MgO, TiO₂ and ZnO, r²SCAN+rVV10 passed our check. It missed them by 0.12 eV on average (20% of their mean), always binding too strongly, and changes between like cases by 0.08 eV (23%). The other methods' errors in the energies were 9% in rev-vdW-DF2, 17% in RPBE-D3, 24% in HSE06-D3 and 19% in ωB97M-V. None of those adsorbates had Al or Cl, so this case counts as unchecked. In 76 adsorptions of molecules on silicon and, less often, its oxide and nitride, mostly weak ones, the mean differences from our values corrected to CCSD(T) were 8% (0.05 eV) for r²SCAN+rVV10, 10% for rev-vdW-DF2, 12% for ωB97M-V, 15% for RPBE-D3 and 17% for HSE06-D3. In 70 random cases, two searches that were at least as thorough as this one differed by over 0.05 eV in five (by up to 1.2 eV, or about 50%), and in a sixth only one of them found a minimum with the molecule whole. So a lower structure is missed in a few per cent or more. In 25 cases, 1.3 to 2 times the area moved the energy by 0.02 eV on average (1%), and 0.19 at most. In 27 cases on nine crystalline faces, a slab half as thick again moved it by 0.01 eV on average (1%) and 0.08 at most, but on rutile TiO₂(110) the thickness moved it by up to 0.3 eV (12%)."}, "notes": ["The energies count from a single molecule, but its vapour can be largely dimers or larger clusters, from which it would bind less strongly."], "adsorption_energy_eV": {"RPA+rSE": -2.36, "RPA": -1.81, "r²SCAN+rVV10": -2.13, "rev-vdW-DF2": -1.81, "RPBE-D3": -1.8, "HSE06-D3": -2.24, "ωB97M-V": -2.12}, "agreement": "All the methods agree on the sign.", "parts_of_RPA+rSE_eV": {"without_correlation": -0.77, "RPA_correlation": -1.04, "single_excitations": -0.55}, "structure": {"about": "In Å, from the slab's nearest atom, with z along the outward normal.", "cell_ang": [[11.325, 0.0, 0.0], [0.0, 10.247, 0.0], [0.0, 0.0, 34.0]], "adsorbate": ["Al 0.01 0.78 1.67", "C 0.43 -0.65 2.92", "H 1.36 -1.15 2.65", "H -0.36 -1.42 2.94", "H 0.54 -0.29 3.95", "C -1.56 1.96 1.82", "H -1.93 2.03 2.85", "H -2.42 1.60 1.24", "H -1.32 3.00 1.55", "Cl 1.77 2.22 1.60"], "nearest_atoms_of_the_slab": ["O 0.00 0.00 0.00", "Ti -1.94 3.42 -0.80", "O -3.80 -0.08 -0.02", "Ti 1.87 3.41 -0.68", "O -1.90 5.05 0.03", "O -0.04 2.94 -0.77", "O -3.82 2.91 -0.64", "O -1.93 1.48 -1.47", "Ti -3.81 1.08 -1.45", "O 3.77 2.93 -0.68", "O 1.86 1.50 -1.51", "O 1.85 5.07 0.06", "Ti -0.02 1.18 -1.58", "O 3.74 -0.07 -0.03", "O 1.85 -2.17 -0.65", "Ti -0.02 -1.69 -0.89", "Ti 3.74 1.09 -1.45"]}, "run_times": ["the RPA on PBEsol's orbitals, in the DFT code, 2 runs (144 to 154 atoms): 79 to 81 s each on one H200.", "the RPA on PBEsol's orbitals, for the free adsorbate, in the DFT code (10 atoms): 28 s on one H100."]}